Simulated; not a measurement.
{"formula": "Y3Mg3Ni2", "space_group": "C2/m", "property": "orbital make-up of the electronic states", "method": {"name": "r²SCAN, with Löwdin's projections of the states", "program": "our DFT code", "known_error": "In our tests on 61 crystals, our DFT code and VASP agreed within 0.05 eV on a centre and 1 point on a share nine times in ten, but another choice of orbitals often changes a share by 10 to 60% of itself, and typically moves a centre by 0.1 eV, or by 0.3 for an early metal's d and 0.7 for a metal's p."}, "notes": ["Our DFT code projects the states on free atoms' orbitals, made orthogonal by Löwdin's method, and our own script averages over energy, so counts and shares are approximate.", "A shell's centre is the mean energy of the middle 80% of its filled states, over all its element's atoms, and its marks are the means around their 10% and 90% points. Its count includes its share of the bonds, so a formally empty shell has one too.", "Energies are from the Fermi level, and states are counted down to −12 eV, or −17 for Y 4d. A shell may have gaps between its marks, so its centre is a mean and needn't be a level. Weight in a distant band can pull a mark far out, and the centre too.", "Densities of states are of both spins, and are converged to about 5%, except beside narrow peaks and in dips. Those at the Fermi level are averaged over about 0.1 eV, so beside a steep edge they take in its tail.", "The rest of the states lies in shells that aren't named, such as most elements' outer s, or in no orbital, as between the atoms. Most metals' empty p shells aren't projected on, so their neighbours' counts and shares take in part of that weight.", "The d shell of Y is wide enough to take in part of the neighbours' states, so its weight in the filled states and at the Fermi level can be too high."], "values": {"filled_shells": {"Y 4d": {"electrons_per_atom": 2.4, "centre_eV": -1.48, "lower_mark_eV": -3.3, "upper_mark_eV": -0.2}, "Ni 3d": {"electrons_per_atom": 9.0, "centre_eV": -1.83, "lower_mark_eV": -2.7, "upper_mark_eV": -1.0}}, "states_at_the_fermi_level_per_eV_per_atom": 0.8, "mean_states_per_eV_per_atom_in_ranges_from_the_fermi_level": {"−1.5 to 0 eV": 1.03, "−0.3 to 0 eV": 0.86, "0 to 0.3 eV": 0.77, "0 to 1.5 eV": 0.69}, "shares_at_the_fermi_level_percent": {"Y 4d": 59, "Ni 3d": 12, "the rest": 29}, "states_at_the_fermi_level_per_eV_per_atom_of_its_element": {"Y 4d": 1.27, "Ni 3d": 0.38}}, "structure": {"cell": {"a": 17.616, "b": 4.108, "c": 5.148, "beta": 100.43}, "sites": [["Y", "2a", 0, 0, 0], ["Y", "4i", 0.1704, 0, 0.5942], ["Mg", "2d", 0, 0.5, 0.5], ["Mg", "4i", 0.3586, 0, 0.9225], ["Ni", "4i", 0.2325, 0, 0.1229]], "relaxed_in": "r²SCAN", "starting_structure": "a calculated one from the Alexandria database"}, "ground_state": {"method": "r²SCAN", "program": "our DFT code", "energy_above_hull_meV_per_atom": 56, "magnetic_order": "none"}, "notes_on_the_results": {"notes": ["Within 1.5 eV of the Fermi level the density of states, per eV and atom and averaged over about 0.1 eV, is highest (1.93) at −1.25 eV. It stays above half of that from −2.73 to −0.88 eV, which reaches beyond those 1.5 eV. Within 1.5 eV of the Fermi level it is lowest (0.50) at +1.30 eV."]}, "run_times": {"this_property": ["Our DFT code, r²SCAN single point with density of states (8 atoms, 567 k-points, 3,757-point k-mesh for the density of states): 42 s on 16 vCPUs (AMD EPYC)."]}}